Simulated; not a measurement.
{"formula": "BaLaMnO4", "space_group": "I4mm", "property": "magnetic ground state among collinear orders", "method": {"name": "r²SCAN+U (U = 1.7 eV on Mn)", "program": "dft", "known_error": "On oxides and halides with a U in our tests, it told rightly whether a magnet has a net moment or is an antiferromagnet in 158 of 184, missed measured ordered moments by 0.3 μB on average, and gave an order to 10 of 11 that really have none. Its competing phases and elements may have used any of our builds. Put on one zero, their energies agreed within 0.13 meV per atom in nine of ten, but about one magnetic run in fifty ended in another state."}, "notes": ["The moments are spins alone, and a site's is that within a sphere whose radius is about 0.4 of its atom's shortest bond.", "The polarisation is averaged over about 0.1 eV."], "caution": "Some of these results are doubtful; see the notes after them.", "structure": {"cell": {"a": 3.896, "c": 13.317}, "sites": [["Ba", "2a", 0, 0, 0], ["La", "2a", 0, 0, 0.2868], ["Mn", "2a", 0, 0, 0.65], ["O", "2a", 0, 0, 0.4621], ["O", "2a", 0, 0, 0.8063], ["O", "4b", 0, 0.5, 0.1556]], "relaxed_in": "r²SCAN+U (U = 1.7 eV on Mn)", "starting_structure": "a calculated one from the Alexandria database"}, "values": {"magnetic_order": "ferromagnetic", "kind_of_order_is_decided_in_this_method": false, "net_moment_μB_per_formula_unit": 4.0, "magnetisation_T": 0.46, "site_moments_μB": {"Mn": 3.43}, "spin_polarisation_at_fermi_level_percent": 100, "whole_band_gap_of_the_insulating_spin_eV": 3.55, "list_of_orders": [{"order": "parallel spins", "energy_meV_per_magnetic_atom": 0}, {"order": "spins opposed in none of the Mn–Mn pairs at 3.88 Å and all at 7.26 Å", "energy_meV_per_magnetic_atom": 2.0}, {"order": "spins opposed in 1/4 of the Mn–Mn pairs at 3.88 Å and 1/4 at 7.26 Å", "energy_meV_per_magnetic_atom": 52}, {"order": "spins opposed in half of the Mn–Mn pairs at 3.88 Å and half at 7.26 Å", "energy_meV_per_magnetic_atom": 71}, {"order": "spins opposed in all of the Mn–Mn pairs at 3.88 Å and half at 7.26 Å", "energy_meV_per_magnetic_atom": 111}]}, "ground_state": {"method": "r²SCAN+U", "program": "dft", "energy_above_hull_meV_per_atom": 36}, "notes_on_the_results": {"notes": ["By their coarse meshes of k-points, the list's energies can be several meV off.", "The crystal lies 36 meV per atom above another structure of this formula, one built by analogy with a form of BaLaGaO₄, in space group Pnma.", "The magnetic order is undecided, since the lowest states are too close to rank with confidence. One of them has opposed spins and no net moment, and the values are for another. The pairs that O bridges at over 140° are Mn–O–Mn at 3.90 Å (176°).", "This is the lowest state found from five collinear starts. The list's distances and energies, per Mn, are from rougher runs with fewer k-points, on the structure relaxed from parallel spins. With the full k-points, and relaxed only where that promised a gain, the best other state lies 3.4 meV per Mn higher.", "The Mn ions lie on a symmetry axis and, by a rough count from the net moment, may have their d level partly filled, and no run started from a Jahn–Teller distortion that alternates from ion to ion. So r²SCAN+U could have missed a gap that needs such a distortion, or an order of the orbitals or charges.", "The electrons with a U may settle in several states, and this is the lowest that a search found in this cell.", "It is a half-metal, with its gap in the minority spin.", "The crystal comes out as a metal with its U, which suits insulators: a U favours moments, and an order of charges or orbitals that would open a gap can be missed."]}}